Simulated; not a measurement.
{"defect": "a dangling bond on Si, backed by three O", "passivant": "Br", "place": "4.3 Å into the amorphous SiO₂ from interface 2, Si(110) under SiO₂", "stack": "SiO₂ on Si(110)", "series": ["one dangling bond's passivants (at H127, a dangling bond on Si, backed by three O) in a stack of SiO₂ on Si(110), by the passivant", "Br on the dangling bonds in a stack of SiO₂ on Si(110)", "Br, at the dangling bond that H127 leaves in a stack of SiO₂ on Si(110), and in stacks of the same bonding, by the channel's share of Ge"], "model": "The clean cell has 231 atoms and is 10.9 × 11.5 Å in the plane. It repeats 19 Å of Si and 12 Å of amorphous SiO₂, with no vacuum. In the plane the Si has r²SCAN's lattice constant (a = 5.444 Å). The film is one small, fully bonded network of about 2.3 g/cm³, which stands in for the glass. The channel's atoms with one, two and three bonds to O number 10, 1 and 0 at interface 1, and 10, 0 and 0 at interface 2. The cell is one of 48 networks that were annealed by switching bonds under a model of springs, with six H atoms on chosen sorts of site. The learned potential PET-MAD relaxed the lowest, and r²SCAN chose among eight for a low energy, a clean gap, a small field in the channel and a usual density. The cell was aged until 47 anneals and pushes with PET-MAD proposed nothing that r²SCAN put 0.01 eV lower. r²SCAN then relaxed its atoms and its period. A real interface has many local structures, and this is only one.", "method": "Plane-wave PAW DFT in our DFT code, with waves that fade out about a cutoff of 510 eV and end at 561, the one k-point (¼, ¼, ¼) and 0.01 eV of Gaussian smearing. The meta-GGA r²SCAN and the screened hybrid HSE06 each relaxed all the atoms, at a fixed lattice. The learned potential PET-MAD, which knows no charge, relaxed 22 starts of the bare defect and 38 with the passivant, and proposed their forms. Rough neutral single points, and then the relaxed states' orbitals, suggested which charges could be stable with the Fermi level between about -1.6 and 2.7 eV on HSE06's scale below. No charge past ±4 was tried, nor past ±2 in a cell that differs from the clean one only by an O atom or an added H. r²SCAN relaxed the likeliest forms, and any that were built by rule, with the charge +1, 0 or −1 when bare and 0 with the passivant. In each charge that the passivated one held, it also relaxed any new form among the lowest two that another learned potential found from those forms and 32 or more distortions. For the passivated defect that search had two rounds, whose starts and forms are counted together, repeats included. The second had more and other distortions, and handed up to twice as many forms to r²SCAN. HSE06 relaxed the lowest of them, and further starts. Each charge's lowest state was then solved again with a free spin and a search for lower electronic states. A charge counts only if it stays at the defect, and its periodic images are removed by this study's own solution of Komsa and Pasquarello's model for layered dielectrics. The single points are only of the charges that HSE06 holds. So small a cell can't show a shallow level. A layer's band edges are calculated apart, in the same functional on a k-mesh, and lined up by the potential at its inner atoms. They are the bulk material's, and lack a thin layer's confinement, though a monolayer's are those of the lone sheet. A crystal's have r²SCAN's shift from spin–orbit coupling, which nothing else has, and a glass's lie in the tails of its bands. No energy has vibrations or temperature.", "known_errors": "Against 10 measured activation energies of H₂'s reaction with dangling bonds and of the H's loss, with zero-point terms, HSE06 was 0.35 eV off on average (16% of their size). That missed our marks, but beat predicting no change between like cases. The others' mean misses were: HISS 0.36 eV (17%), r²SCAN 0.39 eV (18%). At the Si and Ge of a channel, its barriers counted from H₂ in the gas were on average 0.33 eV too low (21%), and its energies to free an H atom 0.48 eV too high (18%). Some of the measured barriers count from H₂ dissolved in the oxide, which could move that first error by 0.1 eV (6%) either way. Those are all in Si, SiGe, SiC or SiO₂, and no other material's, passivant's or step's energy was checked. r²SCAN's anharmonic X–H stretches were on average 2.6% from 12 measured ones, some of them on free surfaces. That failed our check, as it did no better between like cases than predicting no change. Against 10 measured levels of dangling bonds at Si and SiC under SiO₂, HSE06 was 0.58 eV off on average (28% of the gap). That failed our check, as it did no better between like cases than predicting no change. On Si its +1/0 levels were on average 0.31 eV too low (28%), and its 0/−1 levels 0.13 eV too high (12%). On SiC those of a C adatom over a second-layer C, which may not be the measured centre, were 2.01 eV too high (62%). Against 46 measured levels of main-group defects in bulk crystals, placed in the middle of such stacks' channels, HSE06 gave a value for 43, and was 0.13 eV off on average (7% of the gap). That missed our marks, but beat predicting no change between like cases. Against 24 measured levels of transition metals placed likewise, HSE06 was 0.18 eV off on average (13% of the gap). That passed our check. Against 9 measured levels in insulators, which are less surely assigned, HSE06 gave a value for 7, and was 0.54 eV off on average (8% of the insulator's calculated gap), mostly too low. That missed our marks, but beat predicting no change between like cases. Against 36 measured valence offsets at insulators, HSE06 was 0.73 eV off on average (36% of their size), mostly too low. That missed our marks, but beat predicting no change between like cases. HSE06's isotropic hyperfine couplings were a median of 22% from 9 measured ones. That missed our marks, but beat predicting no change between like cases. This stack's HSE06 barrier for holes from Si into amorphous SiO₂, as a mean over its interfaces, is 0.91 eV (20%) under the median of 4 laboratories' measurements. This stack's HSE06 barrier for electrons from the valence edge of Si into amorphous SiO₂, as a mean over its interfaces, is 0.33 eV (8%) under the median of 2 laboratories' measurements. A 4×4 k-mesh moved r²SCAN's formation energies of seven defects by up to 0.03 eV (about 1%) in a stack on Si that is 12 Å wide, and a Si vacancy's by 0.18 eV (about 5%) in one of 11 Å. The search for forms had one round unless the method says two, and it can miss a lower one, above all in a glass. After one round, a harder search put some charge over 0.1 eV lower in r²SCAN in 18 of 70 random defects, by 0.55 eV on average (19% of those formation energies) and up to 1.3. After two, a third round did so in 8 of 50 others, by 0.47 eV on average (23% of those formation energies) and up to 1.0. A state with fewer than two unpaired electrons had our DFT code's light search for lower electronic states, and its standard one lowered none of 180 such states. In 139 defects, VASP's r²SCAN levels on the same structures differed by 0.02 eV on average (0.8% of the first layer's HSE06 gap). In 73 cases drawn at random, a wider search from another seed found a passivated form over 0.1 eV lower in r²SCAN for 21, by up to 3.44 eV (74% of its binding energy). In 69 cases, VASP's r²SCAN binding energy on the same structures differed by 0.03 eV on average (0.5%).", "notes": ["The stack was built round an H atom at this site, so a larger passivant may have less room than one that was there as the insulator grew.", "In each charge the search preferred forms in which the passivant stays as a cap on that atom. One with other bonds can be lower.", "Bare: The defect may have further levels in its own layer's wider gap, since a charge whose orbital lies in the bands of Si can't be kept on it here.", "Bare: At a level outside the gap of Si, one of the two charges would in time give its carrier to those bands. It stays at the defect here, since this thin cell's gap is wider or its own atoms hold it.", "With the passivant: No other charge was run, as no form had an orbital at the defect that could take one in that range. This cell can't show a shallow level.", "With the passivant: The defect may have further levels in its own layer's wider gap, since a charge whose orbital lies in the bands of Si can't be kept on it here.", "Bare: In a separate study of the same states, a cell of twice the area moved HSE06's level +1/0 by -0.12 eV (10% of the gap). So the levels aren't converged to better than that."], "conventions": "Edges, levels and orbitals count from each functional's own valence edge of Si, where that layer comes nearest to the bare defect. A built-in field makes that edge vary with depth, which moves any energy that changes the charge. A binding energy is what it takes to remove the passivant, and a reaction energy is negative where passivation gives energy off. An energy at an edge or at mid-gap has the Fermi level there in Si, and each defect in its lowest held charge. Atoms keep their numbers in the clean stack, added ones follow those, and z runs across the layers. Each near atom is at its periodic image nearest the defect, so a bond may cross the cell's edge. An IAO charge is an atom's charge in our DFT code's intrinsic atomic orbitals.", "band_edges_eV": {"HSE06": {"Si": {"valence": 0.0, "conduction": 1.13}, "amorphous SiO₂": {"valence": -3.59, "conduction": 3.88}}, "HISS": {"Si": {"valence": 0.0, "conduction": 1.41}, "amorphous SiO₂": {"valence": -4.09, "conduction": 4.46}}, "TASK": {"Si": {"valence": 0.0, "conduction": 1.0}, "amorphous SiO₂": {"valence": -3.37, "conduction": 5.13}}, "r²SCAN": {"Si": {"valence": 0.0, "conduction": 0.76}, "amorphous SiO₂": {"valence": -3.01, "conduction": 3.35}}, "G₀W₀ from HSE06, in the bulk crystal, on HSE06's scale, with no like correction to the defect's levels": {"known_error": "G₀W₀'s edges aren't shown to be better than the hybrids'. It has no vertex terms or vibrations, its gap of Si is 1.41 eV, or 26% over the 1.12 measured at room temperature, and a start from r²SCAN made seven crystals' gaps 6 to 15% narrower.", "Si": {"valence": -0.55, "conduction": 0.86}}}, "binding_energy_eV": {"against a free Br atom": {"with both in charge 0": {"HSE06": 3.77, "HISS": 3.89, "r²SCAN": 3.96}, "at the valence edge": {"HSE06": 2.92, "HISS": 2.8, "r²SCAN": 3.42}, "at mid-gap": {"HSE06": 3.48, "HISS": 3.51, "r²SCAN": 3.8}, "at the conduction edge": {"HSE06": 3.77, "HISS": 3.89, "r²SCAN": 3.96}}}, "reaction_energy_at_mid-gap_eV": {"exchanging atoms with Br₂ molecules": {"HSE06": -2.35, "HISS": -2.44, "r²SCAN": -2.65}, "from HBr, giving off 1/2 H₂": {"HSE06": -1.8, "HISS": -1.88, "r²SCAN": -2.11}}, "effect on the gap of Si": {"bare, it has a deep level in the gap; with the passivant, it is neutral across the gap": ["HSE06", "HISS", "r²SCAN"]}, "lowest_held_charges_as_the_Fermi_level_rises_through_that_gap": {"bare": {"HSE06": ["+1", "0"], "HISS": ["+1", "0"], "TASK": ["0"], "r²SCAN": ["+1", "0"]}, "passivated": {"HSE06": ["0"], "HISS": ["0"], "r²SCAN": ["0"]}}, "charge_transition_levels_eV": {"bare": {"0/−1": {"HSE06": 2.01, "HISS": 2.4, "TASK": 2.06}}, "passivated": "No deep level was found."}, "agreement_of_the_functionals": {"spread_of_the_binding_energy_at_mid-gap": "0.32 eV, or 9% of HSE06's binding energy", "all_give_the_reaction_with_the_elements_one_sign": true, "all_give_one_effect_on_the_gap": true}, "bare_at_mid-gap_in_HSE06": [{"charge": "+1", "net_spin_moment_mu_B": 0, "atoms": [{"atom": "Si126", "bonds_angstrom": {"O208": 1.567, "O204": 1.585, "O172": 1.592, "O168": 1.815}, "bond_angles_degrees": [102.0, 105.3, 109.4, 112.0, 113.8, 114.4], "iao_charge": 1.84, "iao_charge_in_the_clean_stack": 1.58}], "new_bonds_angstrom": {"Si126–O168": 1.81}, "largest_move_of_a_host_atom_angstrom": {"within 5 Å": 1.83, "beyond": 0.72}, "included_correction_for_periodic_images_eV": 0.11}], "passivated_in_HSE06": [{"charge": "0", "net_spin_moment_mu_B": 0, "atoms": [{"atom": "Br232", "bonds_angstrom": {"Si126": 2.156}, "iao_charge": -0.2}, {"atom": "Si126", "bonds_angstrom": {"O208": 1.583, "O172": 1.596, "O204": 1.617, "Br232": 2.156}, "bond_angles_degrees": [105.6, 108.5, 109.5, 109.9, 110.4, 112.8], "iao_charge": 1.61, "iao_charge_in_the_clean_stack": 1.58}], "new_bonds_angstrom": {"Si126–Br232": 2.16}, "largest_move_of_a_host_atom_angstrom": {"within 5 Å": 0.66, "beyond": 0.26}, "localised_orbitals": [{"eV": -2.69, "spin": "both", "filling": 1.0, "share_on_the_near_atoms": 0.81, "largest_shares": {"Br232": 0.66}}, {"eV": -2.65, "spin": "both", "filling": 1.0, "share_on_the_near_atoms": 0.45, "largest_shares": {"Br232": 0.36}}], "included_correction_for_periodic_images_eV": 0.0, "near_atoms_angstrom": {"Si126": [0.39, -0.93, 0.38], "Br232": [-0.39, 0.93, -0.38], "O208": [-0.82, -1.86, 0.78], "O172": [1.2, -0.67, 1.73], "O204": [1.28, -1.67, -0.76], "O194": [0.66, -0.49, -2.99], "Si139": [0.87, -1.9, -2.3], "Si147": [-2.3, -2.44, 0.68], "O164": [1.79, 2.77, 1.02], "O210": [-0.54, -2.7, -2.4], "Si143": [2.62, -0.77, 2.44], "O196": [-2.61, 1.52, 2.13], "O218": [-0.43, 2.87, 2.48], "O206": [-1.1, 3.32, -1.73], "O162": [-3.17, 2.63, -0.24], "O180": [0.19, 1.94, -3.69], "O199": [3.37, -2.15, 2.06], "Si141": [-0.35, 3.37, -3.17], "Si158": [-2.58, 3.75, -1.21]}}], "run_times": ["r²SCAN relaxation in our DFT code, 8 runs (230 to 231 atoms): 48 to 317 s each on 16 vCPUs (AMD EPYC).", "search of the defect's forms with the learned potential PET-MAD, 3 runs (230 to 231 atoms): 193 to 294 s each on 16 vCPUs (AMD EPYC, Intel Xeon).", "r²SCAN single point with a search for lower states in our DFT code, 5 runs (230 to 231 atoms): 91 to 881 s each on 16 vCPUs (AMD EPYC).", "r²SCAN rough single points on the proposed forms in our DFT code, 4 runs (230 to 231 atoms): 18 to 65 s each on 16 vCPUs (AMD EPYC, AMD EPYC 9755).", "HSE06 relaxation in our DFT code (231 atoms): 241 s on 16 vCPUs (AMD EPYC).", "HSE06 single point with a search for lower states in our DFT code, 2 runs (231 atoms): 30 to 36 s each on one H100.", "HSE06 relaxation in our DFT code, 2 runs (230 atoms): 18 to 32 s each on one H200.", "HSE06 relaxation in our DFT code, 2 runs (230 to 231 atoms): 14 to 23 s each on one H100.", "HSE06 single point with a search for lower states in our DFT code, 3 runs (230 atoms): 27 to 85 s each on one H200.", "HISS single point with a search for lower states in our DFT code, 3 runs (230 atoms): 47 to 67 s each on one H200.", "HISS single point with a search for lower states in our DFT code, 2 runs (231 atoms): 45 to 59 s each on one H100.", "TASK single point with a search for lower states in our DFT code, 4 runs (230 to 231 atoms): 84 to 429 s each on 16 vCPUs (AMD EPYC).", "r²SCAN relaxation in our DFT code, 2 runs (231 atoms): 12 s each on one H100.", "relaxations with a learned potential, and not DFT, 2 runs (231 atoms): 5 to 10 s each on one shared H100.", "r²SCAN single point with a search for lower states in our DFT code (231 atoms): 11 s on one H100."]}